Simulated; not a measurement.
{"formula": "Ca2LaZn3", "space_group": "P4/mmm", "property": "magnetic ground state among collinear orders", "method": {"name": "r²SCAN", "program": "dft", "known_error": "On metals with no moment on V to Ni or in an f shell in our tests, it told rightly whether a magnet has a net moment or is an antiferromagnet in 4 of 7, gave moments to 7 of 18 that have no magnetic order, and made weak magnets' moments several times too large. Its competing phases and elements may have used any of our builds. Put on one zero, their energies agreed within 0.13 meV per atom in nine of ten, but about one magnetic run in fifty ended in another state."}, "notes": ["The moments are spins alone, and a site's is that within a sphere whose radius is about 0.4 of its atom's shortest bond.", "The polarisation is averaged over about 0.1 eV."], "caution": "Some of these results are doubtful; see the notes after them.", "values": {"magnetic_order": "ferromagnetic", "kind_of_order_is_decided_in_this_method": false, "net_moment_μB_per_formula_unit": 0.21, "magnetisation_T": 0.016, "site_moments_μB": {"La": 0.1}, "spin_polarisation_at_fermi_level_percent": 7, "list_of_orders": [{"order": "parallel spins", "energy_meV_per_magnetic_atom": 0}, {"order": "no moments", "energy_meV_per_magnetic_atom": 5.2}]}, "structure": {"cell": {"a": 3.671, "c": 11.201}, "sites": [["Ca", "2g", 0, 0, 0.3367], ["La", "1a", 0, 0, 0], ["Zn", "1d", 0.5, 0.5, 0.5], ["Zn", "2h", 0.5, 0.5, 0.1739]], "relaxed_in": "r²SCAN", "starting_structure": "a calculated one from the Alexandria database"}, "ground_state": {"method": "r²SCAN", "program": "dft", "energy_above_hull_meV_per_atom": 34}, "notes_on_the_results": {"notes": ["By their coarse meshes of k-points, the list's energies can be several meV off.", "The magnetic order is undecided, since a rougher run with opposed spins, which are slight within the atomic spheres, ended near or below parallel spins and wasn't followed up. The values are for the lowest of the other states. DFT often gives a metal weak moments that the real one lacks, so this one's may not be real.", "No state is clearly lower than this one, of those found from six collinear starts. The list's distances and energies, per La, are from rougher runs with fewer k-points, on the structure relaxed from parallel spins. With the full k-points, and relaxed only where that promised a gain, the best other state lies 6.1 meV per La higher. One rougher run, whose opposed spins are slight within the atomic spheres, ended 0.2 meV per La below parallel spins, and isn't counted among the other states. So parallel spins may lead by less or not at all."]}}